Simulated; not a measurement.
{"formula": "YScNi", "space_group": "C2/m", "property": "plasma frequency and Fermi velocity", "method": {"name": "r²SCAN", "program": "The DFT code and BoltzTraP2 26.3.1", "known_error": "In our tests on 28 metals, its plasma frequencies missed the measured ones by 13% in the median and were mostly too high, most of all in the magnets Fe and FeSn, at 1.7 and 2.6 times the measured."}, "notes": ["BoltzTraP2 interpolated the bands from 414 irreducible k-points. The sums over the Fermi surface are at 300 K, without spin–orbit coupling. The plasma frequency is Drude's, unscreened. All electrons are taken to have one mean free path λ, which isn't calculated. Correlations that make electrons heavier are left out.", "These are the figures of the magnetic order that is given, and can change much with that order."], "caution": "The crystal's structure or ground state is in some doubt; see the notes after the results.", "values": {"plasma_frequency_eV": 2.69, "rms_fermi_velocity_1e5_m_per_s": 2.78, "resistivity_times_mean_free_path_1e-16_ohm_m2": 20.0, "lowest_plasma_frequency_eV": 2.29, "highest_plasma_frequency_eV": 3.05, "resistivity_times_mean_free_path_along_best_axis_1e-16_ohm_m2": 15.9, "resistivity_times_mean_free_path_along_worst_axis_1e-16_ohm_m2": 25.7, "spin_polarisation_of_current_percent": 4}, "structure": {"cell": {"a": 12.989, "b": 3.471, "c": 6.338, "beta": 111.11}, "sites": [["Y", "4i", 0.2125, 0, 0.2311], ["Sc", "4i", 0.4798, 0, 0.2475], ["Ni", "4i", 0.108, 0, 0.5635]], "relaxed_in": "r²SCAN", "starting_structure": "a calculated one from the Alexandria database"}, "ground_state": {"method": "r²SCAN", "program": "dft", "energy_above_hull_meV_per_atom": 51, "magnetic_order": "ferromagnetic"}, "notes_on_the_results": {"notes": ["The plasma frequency is 3.05 eV along b, 2.69 at 3° from the normal to the bc plane and 2.29 at 3° from c, with a root mean square of 2.69.", "The resistivity times λ is 15.9 × 10⁻¹⁶ Ω m² along b, 20.5 at 8° from the normal to the bc plane and 25.7 at 8° from c, with a harmonic mean of 20.0.", "The mean plasma frequency is 1.94 eV for the majority spin and 1.86 eV for the minority spin, which add in squares. In these sums the two spins have 0.43 and 0.37 states per eV and atom, with root-mean-square velocities of 2.74 and 2.82 × 10⁵ m/s. With one relaxation time, the current's spin polarisation is 4%, in favour of the majority spin.", "The remaining notes are on the crystal's structure and ground state.", "Another structure of this formula, one from Alexandria in space group P2_1/m, lies 24 meV per atom below the crystal.", "DFT often gives a metal weak moments that the real one lacks, so this one's may not be real."]}, "run_times": {"this_property": ["r²SCAN single point with band energies, 3 runs (6 atoms, 648 k-points, spin-polarised): from 16 s (bands at 176 k-points) to 73 s (bands at 320 k-points) on 16 vCPUs, summing to 1.8 min.", "BoltzTraP2, band interpolation and Boltzmann transport, 2 runs (6 atoms, 11 bands): 5 s (176 irreducible k-points) and 7 s (414 irreducible k-points) on 4 vCPUs (AMD EPYC).", "Together these used 30 vCPU-minutes."]}}